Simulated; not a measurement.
{"formula": "RbSr2CdF8", "space_group": "Pmmm", "property": "band gap", "method": {"name": "HSE06, without phonons or spin–orbit coupling", "program": "dft", "known_error": "We have no test on such magnets, and in our tests on 44 magnetic insulators of 3d metals HSE06 missed the measured gap by 0.7 eV on average."}, "notes": ["Whether the gap is direct is judged in the zone of the magnetic cell, which is twice as large as the crystal's primitive cell and folds its bands.", "The remaining notes are on the crystal's structure and ground state.", "r²SCAN can choose the wrong magnetic order, or give one to a crystal that really has none."], "caution": "The crystal's structure or ground state is in some doubt; see the notes after the results.", "structure": {"cell": {"a": 3.991, "b": 5.746, "c": 8.657}, "sites": [["Rb", "1a", 0, 0, 0], ["Sr", "2t", 0.5, 0.5, 0.2813], ["Cd", "1c", 0, 0, 0.5], ["F", "2o", 0.5, 0.3328, 0], ["F", "2p", 0.5, 0.233, 0.5], ["F", "4u", 0, 0.2473, 0.28]], "relaxed_in": "r²SCAN", "starting_structure": "a calculated one from the Alexandria database"}, "values": {"band_gap_eV": 2.35, "gap_type": "indirect", "least_direct_gap_eV": 2.44, "sizes_of_the_largest_moments_within_atomic_spheres_μB": {"F": 0.48}}, "ground_state": {"method": "r²SCAN", "program": "dft", "energy_above_hull_meV_per_atom": 70, "band_gap_eV": 0.58, "magnetic_order": "antiferromagnetic", "kind_of_order_is_decided_in_this_method": false}, "notes_on_the_results": {"notes": ["The remaining notes are on the crystal's structure and ground state.", "The crystal's relaxation began in space group P2/m with 12 atoms in the primitive cell, and ended within 0.03 Å of the higher symmetry of space group Pmmm.", "The magnetic order is undecided, since the lowest states are too close to rank with confidence.", "The gap depends on the order: in r²SCAN and on the same k-points, another state, with a net moment of 1.0 μB per formula unit, has a gap that is 0.18 eV narrower."]}, "run_times": {"this_property": ["HSE06 single point with band energies (24 atoms, 24 k-points, bands at 4 k-points, spin-polarised): 97 s on 16 vCPUs (Intel Xeon)."]}}